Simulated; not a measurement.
{"formula": "Nb2InC", "space_group": "P6_3/mmc", "property": "surface energy and work function", "of": {"face": "(1 0 -1 1)", "terminations": ["Nb, with C at 1.13 Å beneath it as cut", "In, with Nb at 0.45 Å and C at 1.13 Å beneath it as cut"]}, "method": {"name": "r²SCAN on a slab", "program": "dft", "known_error": "In our r²SCAN tests, work functions were 0.2 eV too low on average and up to 0.7 (37 faces of 16 crystals), and five elements' mean surface energies within 21% of measurement; compounds' are untested."}, "notes": ["The surface stress is rough: in our test on one face of a metal, it went from 0.8 to 1.9 N/m with the mesh and the thickness.", "The cut isn't flat, but goes round some atoms.", "The cut breaks 25.7 Nb–Nb (3.01 to 3.18 Å), 10.7 Nb–In (3.04 Å), 8.6 In–In (3.18 Å) and 8.6 Nb–C (2.19 Å) bonds per nm², for the two new faces together.", "The slab's two sides differ, so its energy and stress are their means, and any pair of numbers is in the order of the terminations.", "The slab is bare and stoichiometric. A learned potential (PET-OMat) chose its cut and starting positions, from which r²SCAN relaxed it, with its middle held. A reconstruction may have been missed, and no other thickness was tried."], "structure": {"cell": {"a": 3.179, "c": 14.454}, "sites": [["Nb", "4f", "1/3", "2/3", 0.5826], ["In", "2c", "1/3", "2/3", 0.25], ["C", "2a", 0, 0, 0]], "relaxed_in": "r²SCAN", "starting_structure": "a calculated one from the Materials Project", "slab": {"atoms": 32, "thickness_A": 10.8, "surface_cell": {"a": 3.18, "b": 14.8, "gamma": 83.8}}}, "values": {"mean_surface_energy_J_per_m2": 1.98, "work_function_eV": [3.55, 4.08], "mean_tensile_surface_stress_averaged_over_directions_N_per_m": 2.1, "outer_atoms_move_out_from_slab_middle_A": [{"Nb": -0.29}, {"In": 0.02}]}, "ground_state": {"method": "r²SCAN", "program": "dft", "energy_above_hull_meV_per_atom": 0, "magnetic_order": "none"}, "notes_on_the_results": {"notes": ["Another cut of this face gives 2.0 J/m²."]}, "run_times": {"this_property": ["The learned potential PET-OMat, first guess at the structure, which DFT may not use (8 atoms): 9 s on 4 vCPUs (AMD EPYC).", "The learned potential PET-OMat, screening and relaxations of candidate slabs, 3 runs (at most 112 atoms): from 56 s (1 face) to 4.2 min (13 faces) on 16 vCPUs (AMD EPYC), summing to 6.2 min.", "r²SCAN relaxation in a fixed cell (8 atoms, 144 k-points, cell with vacuum, 5 steps): 8 s on 4 vCPUs (AMD EPYC 9R45).", "r²SCAN relaxation in a fixed cell, 2 runs (32 atoms, 36 k-points, cell with vacuum, 6 steps): 28 to 69 s each on 16 vCPUs (AMD EPYC).", "r²SCAN single point, 6 runs: from 10 s (8 atoms, 289 k-points, cell with vacuum) to 5.8 min (32 atoms, 68 k-points, cell with vacuum) on 4 vCPUs, summing to 11 min.", "r²SCAN relaxation in a fixed cell (64 atoms, 18 k-points, cell with vacuum, 7 steps): 2.4 min on 16 vCPUs (Intel Xeon).", "r²SCAN single point, 2 runs: 60 s (16 atoms, 864 k-points) and 2.5 min (64 atoms, 36 k-points, cell with vacuum) on 16 vCPUs (Intel Xeon).", "Together these used 4.4 vCPU-hours.", "These runs were for 4 cuts of its faces together."]}}